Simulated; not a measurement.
{"pair": "Mn–Ir", "atomic_numbers": [25, 77], "series": ["Short-range repulsion between Mn and another atom", "Short-range repulsion between Ir and another atom"], "about": "The energy of two neutral atoms as they're pushed together, over that of the separate atoms in the same method. It sets how an ion scatters and slows in plasma etching, sputtering and implantation. Each value is that of the lowest electronic state found with the nuclei at rest. A real collision can be too fast to stay in that state, and can eject electrons, and in a solid the neighbours change the last few eV.", "method": "All-electron calculations in PySCF, spin-unrestricted, with scalar relativity (spin-free X2C), Gaussian nuclei, density fitting and no spin–orbit coupling. The basis is Dyall's uncontracted all-electron triple-zeta one, to which we added even-tempered diffuse functions, and d and f functions in its gaps. It has no counterpoise correction. Of the functionals, r²SCAN is the main one, and only ωB97M-V has a term for dispersion.", "search": "At each distance r²SCAN searched the spins and the numbers of filled σ, π, δ and φ orbitals, in the like double-zeta basis, with real orbitals and the symmetry C2v. It moved one electron at a time, tried the neighbouring distances' configurations and orbitals, and tried opposite spins on the two atoms. The other methods ranked up to twelve of its configurations within 2 eV of its lowest, in that basis. Its own lowest few and each of theirs were then run in the triple-zeta basis, where each method gives its lowest. They all start from r²SCAN's orbitals, so they can miss a state that it puts higher or lacks, as where Hartree–Fock would part the two spins further, or slide into another of the same symmetry. No solution's stability was tested, so one may be a saddle point, and too high. For each free atom, up to eight within 2 eV were run in every method. A d-block atom was also run from every high-spin filling of its s and d orbitals, and of their hybrids. Under about 100 eV, Hartree–Fock then made a like search of its own for the pair, and gives the lower of its two results. MP2 and CCSD(T) weren't run on that search's states.", "correlated_methods": "CCSD(T) is unrestricted MP2 in the triple-zeta basis, plus the difference between CCSD(T) and MP2 in the double-zeta one, without its highest empty orbitals. For the pair it's the lowest over the configurations that are lowest in r²SCAN, ωB97M-V or MP2. A run with an amplitude over 0.6 has broken down, and isn't counted, for the pair or for an atom. CCSD(T) also needs the same Hartree–Fock determinant in both bases. So under 100 eV it isn't given where a jump in the difference between their MP2 correlation energies suggests otherwise, as at about 0.2% of points. MP2 and CCSD(T) correlate the outer 16 of the 102 electrons, and are given only at distances where a gap still lies between those and the rest. In MP2 tests of four heavy pairs that freeze shallow shells, that raised the repulsion by up to 4% at 20 to 110 eV, and by up to 16% at a few eV.", "formulas": "ZBL, Kr–C and Molière aren't calculations of this pair. They're the general screened Coulomb formulas that simulators of sputtering and implantation use, with the last two on Firsov's screening length, as in SDTrimSP's manual (Mutzke et al., report IPP 2019-02).", "numerical_checks": "A sample of 89 pairs was searched again, about twice as widely. Atoms with open d shells are the hardest to search, and there is one such atom in 39 of those pairs, and two in 14. Of the sample's 1845 distances, the second search was over 0.05 eV lower at 5 (at worst by 0.08 eV, for Mg–La at 2.2 Å, or 4% of its energy of 2.11 eV), and the first at 4 (at worst by 0.12 eV, for Br–Zr at 2 Å, or 7.1% of its energy of -1.67 eV). At 24 test geometries of 12 pairs, a much finer grid, exact integrals on the same density, and dropping fewer nearly dependent functions each moved r²SCAN's repulsion by at most 0.004 eV, and at most 0.7%.", "lab_check": "This sort of pair hasn't been checked against measurements, which we have only for pairs of noble gases. Pairs of noble gases missed our check against 26 curves of 14 pairs, which were fitted to the scattering of fast beams between 1954 and 1974, and mostly come from one review (Leonas, Sov. Phys. Usp. 15, 266 (1973)). At the middles of those curves, from 0.4 to 78 eV, r²SCAN's closest approach is off by a mean 5.4% (the mark was 5%, the signed mean is +3.7% and the worst 13%), CCSD(T)'s by 5.4% and the ZBL formula's by 9.7%. In its changes between pairs, of a mean 0.61 Å, r²SCAN is off by 21% (the mark was a third), with the right sign in 219 of the 222 over 0.1 Å.", "doubts": ["All the methods lack spin–orbit coupling, which is strong in Ir. In rough tests of six pairs with W, Pt, Pb or Bi (smeared r²SCAN without spin, in the double-zeta basis), it raised the repulsion by 8 to 48% at 2 to 5 eV, and moved it by up to 5% near 35 eV, and by at most 0.6% over 200 eV. So the last few eV are probably too low, and the free atom's spin needn't be the real one's.", "Some of these results are doubtful; see the notes after them."], "free_atoms_in_r²SCAN": {"Mn": {"spin": 5, "highest_filled_level_eV": -4.55}, "Ir": {"spin": 3, "highest_filled_level_eV": -5.71}}, "energies_eV": [{"distance_Å": 0.3, "r²SCAN": 10567.8, "LDA": 10545.6, "PBE0": 10562.6, "ωB97M-V": 10567.3, "Hartree–Fock": 10576.0, "MP2": 10570.8, "CCSD(T)": 10571.6, "ZBL": 11462.6, "Kr–C": 10574.0, "Molière": 11337.3}, {"distance_Å": 0.35, "r²SCAN": 7013.1, "LDA": 6994.4, "PBE0": 7009.2, "ωB97M-V": 7013.1, "Hartree–Fock": 7021.9, "MP2": 7016.7, "CCSD(T)": 7017.6, "ZBL": 7658.8, "Kr–C": 7030.3, "Molière": 7898.9}, {"distance_Å": 0.4, "r²SCAN": 4753.2, "LDA": 4738.5, "PBE0": 4750.5, "ωB97M-V": 4753.5, "Hartree–Fock": 4760.5, "ZBL": 5297.6, "Kr–C": 4828.7, "Molière": 5672.1}, {"distance_Å": 0.45, "r²SCAN": 3321.5, "LDA": 3309.3, "PBE0": 3319.7, "ωB97M-V": 3322.3, "Hartree–Fock": 3328.3, "ZBL": 3767.2, "Kr–C": 3404.7, "Molière": 4161.5}, {"distance_Å": 0.5, "r²SCAN": 2387.2, "LDA": 2376.8, "PBE0": 2385.9, "ωB97M-V": 2388.4, "Hartree–Fock": 2394.1, "ZBL": 2739.8, "Kr–C": 2453.6, "Molière": 3101.6}, {"distance_Å": 0.6, "r²SCAN": 1295.2, "LDA": 1287.2, "PBE0": 1294.8, "ωB97M-V": 1297.1, "Hartree–Fock": 1302.8, "ZBL": 1527.1, "Kr–C": 1342.3, "Molière": 1781.5}, {"distance_Å": 0.7, "r²SCAN": 710.4, "LDA": 704.2, "PBE0": 710.1, "ωB97M-V": 711.7, "Hartree–Fock": 716.6, "ZBL": 897.2, "Kr–C": 774.3, "Molière": 1055.4}, {"distance_Å": 0.8, "r²SCAN": 399.1, "LDA": 394.3, "PBE0": 399.1, "ωB97M-V": 400.4, "Hartree–Fock": 405.1, "ZBL": 548.1, "Kr–C": 464.3, "Molière": 638.9}, {"distance_Å": 0.9, "r²SCAN": 231.2, "LDA": 227.1, "PBE0": 231.5, "ωB97M-V": 232.5, "Hartree–Fock": 237.8, "ZBL": 345.3, "Kr–C": 286.3, "Molière": 393.0}, {"distance_Å": 1.0, "r²SCAN": 136.5, "LDA": 132.7, "PBE0": 136.9, "ωB97M-V": 137.8, "Hartree–Fock": 143.9, "MP2": 137.6, "CCSD(T)": 139.2, "ZBL": 223.2, "Kr–C": 180.3, "Molière": 244.8}, {"distance_Å": 1.1, "r²SCAN": 81.01, "LDA": 77.29, "PBE0": 81.64, "ωB97M-V": 82.42, "Hartree–Fock": 89.27, "MP2": 81.49, "CCSD(T)": 83.62, "ZBL": 147.5, "Kr–C": 115.3, "Molière": 154.0}, {"distance_Å": 1.2, "r²SCAN": 47.26, "LDA": 43.62, "PBE0": 47.91, "ωB97M-V": 48.59, "Hartree–Fock": 56.28, "MP2": 47.24, "CCSD(T)": 49.57, "ZBL": 99.43, "Kr–C": 74.65, "Molière": 97.73}, {"distance_Å": 1.3, "r²SCAN": 26.91, "LDA": 23.39, "PBE0": 27.72, "ωB97M-V": 28.37, "Hartree–Fock": 36.52, "MP2": 26.28, "CCSD(T)": 29.05, "ZBL": 68.24, "Kr–C": 48.78, "Molière": 62.44}, {"distance_Å": 1.4, "r²SCAN": 14.82, "LDA": 11.42, "PBE0": 15.79, "ωB97M-V": 16.45, "Hartree–Fock": 24.94, "MP2": 13.73, "CCSD(T)": 16.81, "ZBL": 47.62, "Kr–C": 32.12, "Molière": 40.13}, {"distance_Å": 1.5, "r²SCAN": 7.734, "LDA": 4.444, "PBE0": 8.834, "ωB97M-V": 9.526, "Hartree–Fock": 17.27, "MP2": 6.871, "CCSD(T)": 9.653, "ZBL": 33.73, "Kr–C": 21.28, "Molière": 25.92}, {"distance_Å": 1.6, "r²SCAN": 3.295, "LDA": 0.396, "PBE0": 4.624, "ωB97M-V": 5.51, "Hartree–Fock": 11.95, "MP2": 2.771, "CCSD(T)": 5.418, "ZBL": 24.22, "Kr–C": 14.17, "Molière": 16.82}, {"distance_Å": 1.8, "r²SCAN": -0.922, "LDA": -3.549, "PBE0": 0.096, "ωB97M-V": 0.936, "Hartree–Fock": 5.667, "MP2": 1.236, "CCSD(T)": 0.67, "ZBL": 12.94, "Kr–C": 6.359, "Molière": 7.163}, {"distance_Å": 2.0, "r²SCAN": -2.422, "LDA": -4.455, "PBE0": -1.525, "ωB97M-V": -0.833, "Hartree–Fock": 2.281, "MP2": -0.9, "CCSD(T)": -0.884, "ZBL": 7.192, "Kr–C": 2.892, "Molière": 3.088}], "closest_approach": {"about": "The turning point of a head-on collision with that energy in the centre-of-mass frame, by interpolating each method's energies.", "values": [{"energy_eV": 1, "distance_Å": {"r²SCAN": 1.683, "LDA": 1.581, "PBE0": 1.74, "ωB97M-V": 1.795, "MP2": 1.823, "CCSD(T)": 1.776, "ZBL": 2.745, "Kr–C": 2.274, "Molière": 2.272}, "formulas'_errors_in_%_of_r²SCAN's_distance": {"ZBL": 63.0, "Kr–C": 35.1, "Molière": 35.0}, "of_the_methods_but_Hartree–Fock": {"spread_in_%_of_r²SCAN's_distance": 14.4, "against_ZBL": "all stop the atoms closer together"}}, {"energy_eV": 3, "distance_Å": {"r²SCAN": 1.609, "LDA": 1.53, "PBE0": 1.652, "ωB97M-V": 1.688, "Hartree–Fock": 1.943, "MP2": 1.588, "CCSD(T)": 1.677, "ZBL": 2.318, "Kr–C": 1.991, "Molière": 2.007}, "formulas'_errors_in_%_of_r²SCAN's_distance": {"ZBL": 44.0, "Kr–C": 23.7, "Molière": 24.7}, "of_the_methods_but_Hartree–Fock": {"spread_in_%_of_r²SCAN's_distance": 9.8, "against_ZBL": "all stop the atoms closer together"}}, {"energy_eV": 10, "distance_Å": {"r²SCAN": 1.462, "LDA": 1.416, "PBE0": 1.479, "ωB97M-V": 1.491, "Hartree–Fock": 1.649, "MP2": 1.448, "CCSD(T)": 1.494, "ZBL": 1.886, "Kr–C": 1.687, "Molière": 1.721}, "formulas'_errors_in_%_of_r²SCAN's_distance": {"ZBL": 29.0, "Kr–C": 15.3, "Molière": 17.7}, "of_the_methods_but_Hartree–Fock": {"spread_in_%_of_r²SCAN's_distance": 5.3, "against_ZBL": "all stop the atoms closer together"}}, {"energy_eV": 30, "distance_Å": {"r²SCAN": 1.281, "LDA": 1.261, "PBE0": 1.286, "ωB97M-V": 1.29, "Hartree–Fock": 1.351, "MP2": 1.278, "CCSD(T)": 1.294, "ZBL": 1.535, "Kr–C": 1.416, "Molière": 1.466}, "formulas'_errors_in_%_of_r²SCAN's_distance": {"ZBL": 19.8, "Kr–C": 10.6, "Molière": 14.5}, "of_the_methods_but_Hartree–Fock": {"spread_in_%_of_r²SCAN's_distance": 2.6, "against_ZBL": "all stop the atoms closer together"}}, {"energy_eV": 100, "distance_Å": {"r²SCAN": 1.06, "LDA": 1.053, "PBE0": 1.061, "ωB97M-V": 1.063, "Hartree–Fock": 1.076, "MP2": 1.062, "CCSD(T)": 1.066, "ZBL": 1.199, "Kr–C": 1.133, "Molière": 1.195}, "formulas'_errors_in_%_of_r²SCAN's_distance": {"ZBL": 13.1, "Kr–C": 6.9, "Molière": 12.7}, "of_the_methods_but_Hartree–Fock": {"spread_in_%_of_r²SCAN's_distance": 1.2, "against_ZBL": "all stop the atoms closer together"}}, {"energy_eV": 300, "distance_Å": {"r²SCAN": 0.852, "LDA": 0.849, "PBE0": 0.852, "ωB97M-V": 0.853, "Hartree–Fock": 0.856, "ZBL": 0.932, "Kr–C": 0.89, "Molière": 0.957}, "formulas'_errors_in_%_of_r²SCAN's_distance": {"ZBL": 9.4, "Kr–C": 4.5, "Molière": 12.3}, "of_the_methods_but_Hartree–Fock": {"spread_in_%_of_r²SCAN's_distance": 0.4, "against_ZBL": "all stop the atoms closer together"}}, {"energy_eV": 1000, "distance_Å": {"r²SCAN": 0.643, "LDA": 0.642, "PBE0": 0.643, "ωB97M-V": 0.643, "Hartree–Fock": 0.644, "ZBL": 0.679, "Kr–C": 0.652, "Molière": 0.711}, "formulas'_errors_in_%_of_r²SCAN's_distance": {"ZBL": 5.6, "Kr–C": 1.5, "Molière": 10.6}, "of_the_methods_but_Hartree–Fock": {"spread_in_%_of_r²SCAN's_distance": 0.2, "against_ZBL": "all stop the atoms closer together"}}, {"energy_eV": 3000, "distance_Å": {"r²SCAN": 0.4651, "LDA": 0.4645, "PBE0": 0.465, "ωB97M-V": 0.4651, "Hartree–Fock": 0.4654, "ZBL": 0.4854, "Kr–C": 0.469, "Molière": 0.506}, "formulas'_errors_in_%_of_r²SCAN's_distance": {"ZBL": 4.4, "Kr–C": 0.8, "Molière": 8.8}, "of_the_methods_but_Hartree–Fock": {"spread_in_%_of_r²SCAN's_distance": 0.1, "against_ZBL": "all stop the atoms closer together"}}]}, "momentum_transfer_cross_section": {"about": "The classical scattering integral of 1 − cos θ over the impact area, at that energy in the centre-of-mass frame, by our own quadrature. A calculated curve counts only where it's positive, so the pair's attraction is left out. The nuclear stopping is the energy that the moving atom loses to one at rest, integrated over the impact area, and so is that area times half its loss in a head-on collision. It's for the elements' mean masses, and leaves out electronic stopping.", "values": [{"energy_eV": 100, "area_Å²": {"r²SCAN": 4.0, "LDA": 3.94, "PBE0": 4.0, "ωB97M-V": 4.01, "MP2": 3.99, "CCSD(T)": 4.04, "ZBL": 5.23, "Kr–C": 4.62, "Molière": 5.07}, "formulas'_errors_in_%_of_r²SCAN's_area": {"ZBL": 30.7, "Kr–C": 15.5, "Molière": 26.8}, "nuclear_stopping": {"Mn on Ir": {"energy_in_the_laboratory_eV": 129, "eV_Å²": {"r²SCAN": 178.0, "ZBL": 232.0}}, "Ir on Mn": {"energy_in_the_laboratory_eV": 450, "eV_Å²": {"r²SCAN": 622.0, "ZBL": 813.0}}}}, {"energy_eV": 300, "area_Å²": {"r²SCAN": 2.66, "LDA": 2.64, "PBE0": 2.66, "ωB97M-V": 2.66, "ZBL": 3.23, "Kr–C": 2.94, "Molière": 3.34}, "formulas'_errors_in_%_of_r²SCAN's_area": {"ZBL": 21.5, "Kr–C": 10.5, "Molière": 25.9}, "nuclear_stopping": {"Mn on Ir": {"energy_in_the_laboratory_eV": 386, "eV_Å²": {"r²SCAN": 354.0, "ZBL": 431.0}}, "Ir on Mn": {"energy_in_the_laboratory_eV": 1350, "eV_Å²": {"r²SCAN": 1240.0, "ZBL": 1510.0}}}}, {"energy_eV": 1000, "area_Å²": {"r²SCAN": 1.56, "LDA": 1.55, "PBE0": 1.56, "ωB97M-V": 1.56, "ZBL": 1.78, "Kr–C": 1.64, "Molière": 1.93}, "formulas'_errors_in_%_of_r²SCAN's_area": {"ZBL": 14.0, "Kr–C": 5.1, "Molière": 23.9}, "nuclear_stopping": {"Mn on Ir": {"energy_in_the_laboratory_eV": 1286, "eV_Å²": {"r²SCAN": 692.0, "ZBL": 789.0}}, "Ir on Mn": {"energy_in_the_laboratory_eV": 4499, "eV_Å²": {"r²SCAN": 2420.0, "ZBL": 2760.0}}}}, {"energy_eV": 3000, "area_Å²": {"r²SCAN": 0.865, "LDA": 0.863, "PBE0": 0.864, "ωB97M-V": 0.865, "ZBL": 0.945, "Kr–C": 0.879, "Molière": 1.04}, "formulas'_errors_in_%_of_r²SCAN's_area": {"ZBL": 9.3, "Kr–C": 1.7, "Molière": 20.1}, "nuclear_stopping": {"Mn on Ir": {"energy_in_the_laboratory_eV": 3857, "eV_Å²": {"r²SCAN": 1150.0, "ZBL": 1260.0}}, "Ir on Mn": {"energy_in_the_laboratory_eV": 13496, "eV_Å²": {"r²SCAN": 4040.0, "ZBL": 4410.0}}}}]}, "electronic_states": {"about": "In r²SCAN. The screening is the energy as a share of the bare nuclei's repulsion. The spin is the excess of electrons with one spin over those with the other, or 2S. Where S² is well over S(S + 1), the determinant mixes several spin states, and its spin needn't be the true ground state's. Other methods' spins are given where their lowest configuration's differs. A dipole is positive if the second atom's end is. The next configuration's energy is over the lowest's, and is given only where one that was run lies within 1 eV. It has to differ in its numbers of σ, π, δ or φ electrons, or of doubly filled orbitals.", "values": [{"distance_Å": 0.3, "screening": 0.114, "electrons": "36 σ, 42 π, 20 δ, 4 φ", "spin": 2, "S²": 2.01, "highest_filled_level_eV": -5.98, "dipole_D": 0.44, "next_configuration_eV": 0.01, "starts_tried": 15}, {"distance_Å": 0.35, "screening": 0.0886, "electrons": "36 σ, 42 π, 20 δ, 4 φ", "spin": 2, "S²": 2.01, "highest_filled_level_eV": -6.2, "dipole_D": 0.27, "next_configuration_eV": 0.38, "starts_tried": 11}, {"distance_Å": 0.4, "screening": 0.0686, "electrons": "36 σ, 42 π, 20 δ, 4 φ", "spin": 2, "S²": 2.01, "highest_filled_level_eV": -4.34, "dipole_D": -2.1, "next_configuration_eV": 0.91, "starts_tried": 23}, {"distance_Å": 0.45, "screening": 0.0539, "electrons": "36 σ, 42 π, 20 δ, 4 φ", "spin": 2, "S²": 2.02, "highest_filled_level_eV": -3.98, "dipole_D": -1.47, "next_configuration_eV": 0.23, "starts_tried": 18}, {"distance_Å": 0.5, "screening": 0.0431, "electrons": "36 σ, 42 π, 20 δ, 4 φ", "spin": 2, "S²": 2.02, "highest_filled_level_eV": -3.9, "dipole_D": -1.02, "next_configuration_eV": 0.21, "starts_tried": 19}, {"distance_Å": 0.6, "screening": 0.028, "electrons": "37 σ, 42 π, 19 δ, 4 φ", "spin": 4, "S²": 6.01, "highest_filled_level_eV": -4.21, "dipole_D": 1.07, "spin_in_other_methods": {"Hartree–Fock": 6}, "next_configuration_eV": 0.47, "starts_tried": 28}, {"distance_Å": 0.7, "screening": 0.0179, "electrons": "38 σ, 42 π, 18 δ, 4 φ", "spin": 4, "S²": 6.03, "highest_filled_level_eV": -4.64, "dipole_D": -1.75, "next_configuration_eV": 0.95, "starts_tried": 28}, {"distance_Å": 0.8, "screening": 0.0115, "electrons": "38 σ, 42 π, 18 δ, 4 φ", "spin": 4, "S²": 6.03, "highest_filled_level_eV": -4.42, "dipole_D": -1.59, "next_configuration_eV": 0.92, "starts_tried": 25}, {"distance_Å": 0.9, "screening": 0.00751, "electrons": "38 σ, 42 π, 18 δ, 4 φ", "spin": 4, "S²": 6.04, "highest_filled_level_eV": -4.38, "dipole_D": -1.54, "next_configuration_eV": 0.84, "starts_tried": 23}, {"distance_Å": 1.0, "screening": 0.00492, "electrons": "38 σ, 42 π, 18 δ, 4 φ", "spin": 4, "S²": 6.05, "highest_filled_level_eV": -4.33, "dipole_D": -1.43, "next_configuration_eV": 0.56, "starts_tried": 24}, {"distance_Å": 1.1, "screening": 0.00321, "electrons": "38 σ, 42 π, 18 δ, 4 φ", "spin": 4, "S²": 6.06, "highest_filled_level_eV": -4.21, "dipole_D": -1.09, "spin_in_other_methods": {"LDA": 2, "ωB97M-V": 2}, "next_configuration_eV": 0.1, "starts_tried": 29}, {"distance_Å": 1.2, "screening": 0.00205, "electrons": "39 σ, 40 π, 19 δ, 4 φ", "spin": 2, "S²": 2.0, "highest_filled_level_eV": -3.52, "dipole_D": 0.0, "next_configuration_eV": 0.29, "starts_tried": 43}, {"distance_Å": 1.3, "screening": 0.00126, "electrons": "39 σ, 40 π, 19 δ, 4 φ", "spin": 2, "S²": 2.01, "highest_filled_level_eV": -3.72, "dipole_D": -0.01, "next_configuration_eV": 0.59, "starts_tried": 37}, {"distance_Å": 1.4, "screening": 0.000748, "electrons": "39 σ, 40 π, 19 δ, 4 φ", "spin": 2, "S²": 2.01, "highest_filled_level_eV": -3.83, "dipole_D": -0.04, "next_configuration_eV": 0.54, "starts_tried": 38}, {"distance_Å": 1.5, "screening": 0.000419, "electrons": "39 σ, 40 π, 19 δ, 4 φ", "spin": 2, "S²": 2.02, "highest_filled_level_eV": -3.93, "dipole_D": -0.15, "spin_in_other_methods": {"Hartree–Fock": 4, "MP2": 0}, "next_configuration_eV": 0.08, "starts_tried": 43}, {"distance_Å": 1.6, "screening": 0.00019, "electrons": "39 σ, 41 π, 18 δ, 4 φ", "spin": 4, "S²": 6.06, "highest_filled_level_eV": -4.28, "dipole_D": -0.49, "spin_in_other_methods": {"MP2": 0}, "next_configuration_eV": 0.24, "starts_tried": 41}, {"distance_Å": 1.8, "screening": -5.99e-05, "electrons": "38 σ, 42 π, 18 δ, 4 φ", "spin": 4, "S²": 6.18, "highest_filled_level_eV": -4.05, "dipole_D": -1.65, "next_configuration_eV": 0.08, "starts_tried": 45}, {"distance_Å": 2.0, "screening": -0.000175, "electrons": "39 σ, 42 π, 17 δ, 4 φ", "spin": 6, "S²": 12.1, "highest_filled_level_eV": -4.81, "dipole_D": -1.97, "spin_in_other_methods": {"LDA": 4, "Hartree–Fock": 4}, "next_configuration_eV": 0.24, "starts_tried": 49}]}, "convergence_with_the_basis": [{"distance_Å": 0.45, "r²SCAN_eV": {"double_zeta": 3363.8, "triple_zeta": 3321.5, "quadruple_zeta": 3317.5}, "triple_over_quadruple_in_%": 0.1}, {"distance_Å": 0.9, "r²SCAN_eV": {"double_zeta": 236.7, "triple_zeta": 231.2, "quadruple_zeta": 230.1}, "triple_over_quadruple_in_%": 0.5}, {"distance_Å": 1.3, "r²SCAN_eV": {"double_zeta": 27.82, "triple_zeta": 26.91, "quadruple_zeta": 26.73}, "triple_over_quadruple_in_%": 0.7}, {"distance_Å": 1.6, "r²SCAN_eV": {"double_zeta": 3.515, "triple_zeta": 3.295, "quadruple_zeta": 3.252}, "triple_over_quadruple_in_%": 1.3}], "against_VASP": {"about": "How close VASP's PAW files can come. These are other runs than those above: r²SCAN without spin and with Fermi smearing of 0.3 eV, for the pair and its atoms, so that both codes treat spin and occupations alike. The values are free energies. VASP had its PBE-made files, a cubic box of 11 Å and the stated cutoff. Its error is against PySCF with all electrons, and includes those of its frozen cores, its overlapping spheres, its cutoff and its box, and that of PySCF's basis. The box's reached 3.5% in tests with Cs, at 3 eV. VASP's error is given as a percentage only where the all-electron repulsion is over 3 eV. A null is a run that didn't converge or finish, as VASP's may not where its spheres overlap far.", "values": [{"distance_Å": 1.0, "all_electrons_eV": 131.3, "VASP_eV": {"Mn and Ir at 400 eV": 47.73, "Mn_pv and Ir at 400 eV": 87.51, "Mn_sv_GW and Ir_sv_GW at 900 eV": 171.1}, "error_in_%": {"Mn and Ir at 400 eV": -63.6, "Mn_pv and Ir at 400 eV": -33.3, "Mn_sv_GW and Ir_sv_GW at 900 eV": 30.3}}, {"distance_Å": 1.1, "all_electrons_eV": 75.32, "VASP_eV": {"Mn and Ir at 400 eV": 24.77, "Mn_pv and Ir at 400 eV": 49.1, "Mn_sv_GW and Ir_sv_GW at 900 eV": 96.08}, "error_in_%": {"Mn and Ir at 400 eV": -67.1, "Mn_pv and Ir at 400 eV": -34.8, "Mn_sv_GW and Ir_sv_GW at 900 eV": 27.6}}, {"distance_Å": 1.2, "all_electrons_eV": 41.68, "VASP_eV": {"Mn and Ir at 400 eV": 11.79, "Mn_pv and Ir at 400 eV": 26.99, "Mn_sv_GW and Ir_sv_GW at 900 eV": 51.36}, "error_in_%": {"Mn and Ir at 400 eV": -71.7, "Mn_pv and Ir at 400 eV": -35.3, "Mn_sv_GW and Ir_sv_GW at 900 eV": 23.2}}, {"distance_Å": 1.3, "all_electrons_eV": 21.47, "VASP_eV": {"Mn and Ir at 400 eV": 4.954, "Mn_pv and Ir at 400 eV": 14.4, "Mn_sv_GW and Ir_sv_GW at 900 eV": 25.46}, "error_in_%": {"Mn and Ir at 400 eV": -76.9, "Mn_pv and Ir at 400 eV": -32.9, "Mn_sv_GW and Ir_sv_GW at 900 eV": 18.6}}, {"distance_Å": 1.4, "all_electrons_eV": 9.453, "VASP_eV": {"Mn and Ir at 400 eV": 1.222, "Mn_pv and Ir at 400 eV": 6.934, "Mn_sv_GW and Ir_sv_GW at 900 eV": 10.92}, "error_in_%": {"Mn and Ir at 400 eV": -87.1, "Mn_pv and Ir at 400 eV": -26.6, "Mn_sv_GW and Ir_sv_GW at 900 eV": 15.6}}, {"distance_Å": 1.5, "all_electrons_eV": 2.405, "VASP_eV": {"Mn and Ir at 400 eV": -1.296, "Mn_pv and Ir at 400 eV": 2.055, "Mn_sv_GW and Ir_sv_GW at 900 eV": 2.93}}, {"distance_Å": 1.6, "all_electrons_eV": -1.671, "VASP_eV": {"Mn and Ir at 400 eV": -3.209, "Mn_pv and Ir at 400 eV": -1.3, "Mn_sv_GW and Ir_sv_GW at 900 eV": -1.465}}, {"distance_Å": 1.8, "all_electrons_eV": -5.185, "VASP_eV": {"Mn and Ir at 400 eV": -5.4, "Mn_pv and Ir at 400 eV": -4.856, "Mn_sv_GW and Ir_sv_GW at 900 eV": -5.129}}, {"distance_Å": 2.0, "all_electrons_eV": -5.808, "VASP_eV": {"Mn and Ir at 400 eV": -5.814, "Mn_pv and Ir at 400 eV": -5.677, "Mn_sv_GW and Ir_sv_GW at 900 eV": -5.781}}, {"distance_Å": 2.2, "all_electrons_eV": -5.31, "VASP_eV": {"Mn and Ir at 400 eV": -5.285, "Mn_pv and Ir at 400 eV": -5.251, "Mn_sv_GW and Ir_sv_GW at 900 eV": -5.292}}]}, "notes_on_the_results": {"doubts": ["At 1.8 Å a coupled-cluster amplitude is over 0.25, so one determinant describes the pair poorly, and MP2 and CCSD(T) are less sure there.", "At 1.4, 1.5, 1.6 Å MP2 is over 1.5 eV and over 10% from CCSD(T), so its second order isn't enough there."]}, "run_times": ["a free atom's levels in PySCF, in r²SCAN and then Hartree–Fock, to choose its frozen core, 2 runs (1 atoms): 7 to 10 s each on 16 vCPUs (AMD EPYC).", "all-electron runs of a free atom in PySCF: a search of its configurations in r²SCAN, and then LDA, PBE0, ωB97M-V, Hartree–Fock, MP2 and CCSD(T), 2 runs (1 atoms): 27 to 340 s each on 16 vCPUs (AMD EPYC).", "all-electron runs of the pair at each distance in PySCF: a search of its configurations in r²SCAN, and then LDA, PBE0, ωB97M-V, Hartree–Fock, MP2 and CCSD(T) (2 atoms): 15,088 s on 32 vCPUs (AMD EPYC).", "a search of the pair's configurations, in all-electron Hartree–Fock in PySCF (2 atoms): 4,824 s on 32 vCPUs (AMD EPYC).", "all-electron runs of a free atom in PySCF, from each high-spin filling of its s and d orbitals: r²SCAN, LDA, PBE0, ωB97M-V, Hartree–Fock, MP2 and CCSD(T), 2 runs (1 atoms): 72 to 779 s each on 16 vCPUs (AMD EPYC).", "all-electron r²SCAN single points without spin in PySCF, of the pair and its atoms (2 atoms): 435 s on 16 vCPUs (Intel Xeon)."]}